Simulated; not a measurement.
{"formula": "Ca2P6O17", "space_group": "P2_1", "property": "orbital make-up of the electronic states", "method": {"name": "r²SCAN, with Löwdin's projections of the states", "program": "our DFT code", "known_error": "In our tests on 61 crystals, our DFT code and VASP agreed within 0.05 eV on a centre and 1 point on a share nine times in ten, but another choice of orbitals often changes a share by 10 to 60% of itself, and typically moves a centre by 0.1 eV, or by 0.3 for an early metal's d and 0.7 for a metal's p."}, "notes": ["Our DFT code projects the states on free atoms' orbitals, made orthogonal by Löwdin's method, and our own script averages over energy, so counts and shares are approximate.", "A shell's centre is the mean energy of the middle 80% of its filled states, over all its element's atoms, and its marks are the means around their 10% and 90% points. Its count includes its share of the bonds, so a formally empty shell has one too.", "Energies are from the valence-band top, and states are counted down to −12 eV. A shell may have gaps between its marks, so its centre is a mean and needn't be a level. Weight in a distant band can pull a mark far out, and the centre too.", "The shares of the highest filled and the lowest empty state are means over any states that are degenerate with them. Those within 0.3 eV can differ, since a flatter band nearby can outweigh that state.", "The empty d shell of Ca is projected on for the shares, and not for the counts.", "The d shell of Ca is wide enough to take in part of the neighbours' states, so its weight in the filled states can be too high.", "The remaining notes are on the crystal's structure and ground state.", "The gap in r²SCAN is typically 20 to 30% too narrow, by our tests."], "caution": "Some of these results are doubtful; see the notes after them.", "values": {"filled_shells": {"P 3p": {"electrons_per_atom": 1.2, "centre_eV": -5.8, "lower_mark_eV": -10.4, "upper_mark_eV": -1.7}, "O 2p": {"electrons_per_atom": 5.0, "centre_eV": -2.84, "lower_mark_eV": -7.4, "upper_mark_eV": -0.5}}, "shares_within_0.3_eV_of_the_valence_band_top_percent": {"O 2p": 97, "P 3p": 1, "Ca 3d": 1, "the rest": 2}, "shares_within_0.3_eV_of_the_conduction_band_bottom_percent": {"O 2p": 5, "P 3p": 1, "the rest": 93}, "shares_of_the_highest_filled_state_percent": {"O 2p": 97, "P 3p": 1, "the rest": 2}, "shares_of_the_lowest_empty_state_percent": {"O 2p": 3, "P 3p": 1, "the rest": 95}}, "structure": {"cell": {"a": 5.774, "b": 18.264, "c": 7.661, "beta": 111.13}, "sites": [["Ca", "2a", 0.0931, 0, 0.1097], ["Ca", "2a", 0.0951, 0.6457, 0.6044], ["P", "2a", 0.2741, 0.4062, 0.3307], ["P", "2a", 0.2811, 0.2407, 0.8286], ["P", "2a", 0.3115, 0.394, 0.7265], ["P", "2a", 0.3165, 0.2518, 0.2244], ["P", "2a", 0.4742, 0.0436, 0.5629], ["P", "2a", 0.4918, 0.603, 0.0466], ["O", "2a", 0.069, 0.4384, 0.1757], ["O", "2a", 0.0736, 0.2116, 0.6703], ["O", "2a", 0.1013, 0.4097, 0.7867], ["O", "2a", 0.1106, 0.2314, 0.2851], ["O", "2a", 0.1962, 0.3855, 0.5001], ["O", "2a", 0.2023, 0.2598, 0.9981], ["O", "2a", 0.2263, 0.0587, 0.4152], ["O", "2a", 0.2363, 0.585, 0.9145], ["O", "2a", 0.2907, 0.0897, 1.0075], ["O", "2a", 0.2962, 0.5708, 0.4575], ["O", "2a", 0.3942, 0.3365, 0.281], ["O", "2a", 0.4081, 0.3109, 0.7859], ["O", "2a", 0.4479, 0.7111, 0.7187], ["O", "2a", 0.465, 0.9405, 0.2174], ["O", "2a", 0.4556, 0.0651, 0.7575], ["O", "2a", 0.4854, 0.6889, 0.0998], ["O", "2a", 0.4878, 0.9554, 0.5898]], "relaxed_in": "r²SCAN", "starting_structure": "a calculated one from the Materials Project"}, "ground_state": {"method": "r²SCAN", "program": "our DFT code", "energy_above_hull_meV_per_atom": 3, "magnetic_order": "none"}, "notes_on_the_results": {"notes": ["What a shell has below the lowest energy that is counted, as in the 2s bands of N, O and F, is left out, so its count can be short. That limit may run through a band here, so the marks and centres of P 3p may depend on it.", "The rest of the states lies in shells that aren't named, such as most elements' outer s, or in no orbital, as between the atoms. At the conduction-band bottom it is so large that the named shells are a poor description. Most metals' empty p shells aren't projected on, so their neighbours' counts and shares take in part of that weight."]}, "run_times": {"this_property": ["Our DFT code, r²SCAN single point with density of states, 2 runs (50 atoms, 60 k-points, 264-point k-mesh for the density of states): 4.8 to 4.9 min each on 16 vCPUs (AMD EPYC).", "Of these, the runs added for the analysis of the shells (methods run: r²SCAN) used 79 vCPU-minutes.", "Of these, the runs added for the analysis of the band edges (methods run: r²SCAN) used 77 vCPU-minutes.", "A calculation may also rest on runs that weren't added for it."]}}